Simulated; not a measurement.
{"formula": "Ag2HgGeTeS3", "space_group": "Cm", "property": "infrared spectrum", "method": {"name": "r²SCAN+rVV10, from the harmonic vibrations at Γ and the Born charges, with the response to a field in r²SCAN", "program": "dft", "known_error": "In our tests of r²SCAN on 200 measured infrared and Raman lines of 41 crystals, half of the frequencies were within 1.6% and nine in ten within 7%, soft ones worst, but no intensity was compared with a measurement."}, "notes": ["By symmetry, the optical modes are 12A′ + 9A″, seen in both Raman and infrared spectra.", "Only a few kinds of bond are examined in naming a mode's motion, so it may also stretch others.", "The lines are at their harmonic, transverse frequencies. Stability away from Γ wasn't calculated. Intensities are areas, averaged over directions and for a mole of the formula as it's written. A relative one has the largest as 100. Brackets give the direction of the field that is absorbed. Only the main shares of the kinetic energy are given.", "The values leave out spin–orbit coupling.", "The remaining notes are on the crystal's structure and ground state.", "r²SCAN+rVV10 puts Cu's and Ag's filled d levels too high, so such a compound's gap is typically 0.6 to 1.1 eV too narrow, and can close."], "caution": "Some of these results are doubtful; see the notes after them.", "structure": {"cell": {"a": 8.299, "b": 7.956, "c": 7.139, "beta": 124.1}, "sites": [["Ag", "4b", 0, 0.1998, 0], ["Hg", "2a", 0.4423, 0, 0.477], ["Ge", "2a", 0.9406, 0, 0.4612], ["Te", "2a", 0.3139, 0, 0.7557], ["S", "2a", 0.8216, 0, 0.6726], ["S", "4b", 0.3535, 0.2756, 0.2332]], "relaxed_in": "r²SCAN+rVV10", "starting_structure": "a calculated one from the Open Quantum Materials Database"}, "values": {"infrared_active_lines": 21, "strongest_line_cm-1": null}, "ground_state": {"method": "r²SCAN+rVV10", "program": "dft", "energy_above_hull_meV_per_atom": 41, "magnetic_order": "none"}, "notes_on_the_results": {"notes": ["In r²SCAN+rVV10 the gap is only 0.23 eV, under the 0.3 eV that we ask of an infrared spectrum. So the spectrum's numbers are only as calculated, and none but the number of lines counts as a value.", "The Born charges, as means over directions and each element's atoms, are 1.11 for Ag, 2.69 for Hg, 2.93 for Ge, −1.22 for Te and −2.21 for S. A line's dipole needn't follow from the mean Born charges, since their principal values run from 1.96 to 3.07 for Hg, from −1.97 to −0.45 for Te and from −3.56 to −1.15 for S.", "The lowest vibration at Γ, at 15 cm⁻¹, is too near zero to tell whether the crystal would distort."]}, "run_times": {"this_property": ["r²SCAN+rVV10 finite-difference Γ-point phonons with their ground state, 2 runs (8 atoms): 2.8 min (200 k-points) and 9.2 min (768 k-points) on 16 vCPUs (AMD EPYC).", "r²SCAN DFPT permittivity and Born charges with their ground state (8 atoms, 200 k-points, further k-points of its own for the field's response): 1.9 min on 16 vCPUs (AMD EPYC).", "Together these used 3.7 vCPU-hours."]}}